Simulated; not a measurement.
{"formula": "Zr4C3P", "space_group": "P6_3/mmc", "property": "electric field gradients and quadrupole couplings", "method": {"name": "r²SCAN", "program": "dft", "known_error": "In our tests on 74 crystals, 83 quadrupole couplings of various elements lay typically 10% from the measured ones, and within 25% four times in five, though small ones can be far off."}, "notes": ["The gradients are for atoms at rest. Vzz is the tensor's principal value of largest size. A coupling is the size of eQVzz/h, for the isotope's tabulated quadrupole moment Q (Stone, IAEA, INDC(NDS)-0833, 2021). A site's number counts its element's sites in the structure's order."], "caution": "Some of these results are doubtful; see the notes after them.", "values": {"sites": {"Zr1": {"Vzz_1e21_V_per_m2": 0.15, "asymmetry": 0.0, "Vzz_axis": "along c", "isotope": "91Zr", "quadrupole_coupling_size_MHz": 0.652, "highest_NQR_line_MHz": 0.196}, "Zr2": {"Vzz_1e21_V_per_m2": 0.31, "asymmetry": 0.0, "Vzz_axis": "along c", "isotope": "91Zr", "quadrupole_coupling_size_MHz": 1.31, "highest_NQR_line_MHz": 0.392}, "C1": {"Vzz_1e21_V_per_m2": 0.46, "asymmetry": 0.0}, "C2": {"Vzz_1e21_V_per_m2": 0.36, "asymmetry": 0.0}, "P": {"Vzz_1e21_V_per_m2": -1.46, "asymmetry": 0.0}}}, "structure": {"cell": {"a": 3.405, "c": 22.988}, "sites": [["Zr", "4e", 0, 0, 0.1714], ["Zr", "4f", "1/3", "2/3", 0.057], ["C", "2a", 0, 0, 0], ["C", "4f", "1/3", "2/3", 0.6192], ["P", "2c", "1/3", "2/3", 0.25]], "relaxed_in": "r²SCAN", "starting_structure": "a calculated one from the Open Quantum Materials Database"}, "ground_state": {"method": "r²SCAN", "program": "dft", "energy_above_hull_meV_per_atom": 6, "magnetic_order": "none"}, "notes_on_the_results": {"notes": ["At Zr1, a coarser mesh of k-points changes the gradient by 10%.", "At C1, C2 and P, a coarser mesh of k-points may change the gradient by up to a quarter, or by 0.04 × 10²¹ V/m² where it is small."]}, "run_times": {"this_property": ["r²SCAN single point with electric field gradients, 2 runs (16 atoms): 11 s (675 k-points) and 17 s (1,083 k-points) on 16 vCPUs (Intel Xeon)."]}}